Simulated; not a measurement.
{"molecule": "NMe3", "what": "How trimethylamine ionises, takes up an electron and breaks into ions, in the gas", "formula": "C3H9N", "smiles": "CN(C)C", "about": "Each species is calculated as one molecule in vacuum, in its lowest form found. Molecules are chosen to fill series, and some have never been made.", "series": ["The ions of alkylamines, in the gas", "Ions by the loss of CH3 from alkylamines, in the gas", "Ions by the loss of H from alkylamines, in the gas"], "method": {"program": "PySCF 2.15.1, with density fitting. Our own code converges most of its orbitals, by direct minimisation, moves the atoms, and does some of its sums in a faster order.", "structures": "Relaxed in ωB97X-D3(BJ) and def2-TZVP (def2-SVP on C and H past 12 atoms), with core potentials beyond Kr, and with diffuse s and p functions for an anion. Differences of its forces gave the harmonic vibrations. Hirshfeld's charges and spins rest on spherical, spin-restricted Hartree–Fock atoms in their ground configurations, with fractional fillings.", "search": "A neutral's shapes, conformers and spins were searched with the learned potential OrbMol-v2, and then with DFT. Each ion was relaxed in its likely spins, first in def2-SVP, from the neutral's structure, from forms that the potential proposed and, with up to 8 atoms, from stretched and bent ones. NMe2⁺ also started with a hydrogen moved on to the radical's N, O or S. An ion is given in the lowest form that any start reached, even if its bonds changed. Other isomers weren't searched for, and may lie lower.", "energies": "Differences of single points on those structures, with all electrons and scalar relativity (X2C), in x2c-TZVPPall with diffuse s, p and d functions (on H, x2c-TZVPall with a diffuse s). Each electronic state is the lowest found in ωB97X-D3(BJ), and the other methods start from it. Open shells are unrestricted, and so is a singlet where that was found to lower it. The main method is ωB97M-V, whose VV10 term is added after convergence, and B2GP-PLYP is a double hybrid. Each species has the spin that is lowest in ωB97M-V, unless all three other functionals put another lower. PBE0, and r²SCAN more so, tend to spread a hole or an extra electron too widely, which makes such ions too stable. An anion counts only if it holds its electron, in ωB97M-V and at its own structure, since the energy of one that doesn't depends on the basis.", "CCSD(T)": "On BHandHLYP's determinant of the same state, in x2c-QZVPPall with diffuse s to f functions (on H, x2c-TZVPPall with diffuse s and p). The empty orbitals are cut to the natural ones with fillings over about 10⁻⁴, and MP2 adds the rest. The valence is correlated, with the outer core of groups 1 to 12 and the filled d shell of groups 13 and 14. It isn't extrapolated to a complete basis.", "shared_terms": "Every method's value includes the same spin–orbit shift, from two-component X2C with Boettger's screening, in a split-valence basis, with 30% exact and 70% non-collinear Slater exchange, whose spin part is scaled where a transition metal's spin would otherwise change. In tests that scaling itself lowered a state by up to 0.14 eV (2% of an ionisation energy), and which states had it isn't recorded. The shift can also miss much of a degenerate level's lowering, which matters most in small radicals of heavy metals. Adiabatic values and thresholds are for 0 K, with the same unscaled zero-point energies. Vertical ones have none. An affinity is positive where the anion lies below the neutral.", "neutrals_whose_search_was_refined_in_PBE0-D3(BJ)_in_dft": ["NMe3", "NMe2", "CH3"]}, "checks_against_measurements": ["On 58 measured vertical ionisation energies of main-group molecules (all closed-shell, and mostly halides, hydrides and organics), ωB97M-V is off by a mean of 0.14 eV (1.3%), which passes the limit of 3% that was set beforehand, as do its trends. Its mean signed error is -0.7%, and its largest is 0.64 eV. Its differences between related molecules are 8% off, and 123 of the 123 that are clearly not zero have the right sign. The other methods' mean errors are PBE0-D3(BJ) 2.6% on 58, r²SCAN-D4 3.9% on 58, B2GP-PLYP-D3(BJ) 1.5% on 58, CCSD(T) 0.8% on 57.", "On 34 measured adiabatic ionisation energies of main-group molecules (mostly small hydrides, halides and alkyls, and none of Ga, In, Sn or Zn), ωB97M-V is off by a mean of 0.16 eV (1.6%), which passes the limit of 3% that was set beforehand, as do its trends. Its mean signed error is -1.5%, and its largest is 0.49 eV. Its differences between related molecules are 6% off, and 62 of the 63 that are clearly not zero have the right sign. The other methods' mean errors are PBE0-D3(BJ) 2.0% on 52, r²SCAN-D4 2.6% on 52, B2GP-PLYP-D3(BJ) 1.4% on 52, CCSD(T) 0.7% on 52. Cases that ωB97M-V was probably fitted to don't count for it.", "On 16 measured thresholds of dissociative ionisation (of halomethanes, three hydrides and three carbonyls), ωB97M-V is off by a mean of 0.25 eV (2.1%), which passes the limit of 3% that was set beforehand, as do its trends. Its mean signed error is -2.1%, and its largest is 0.86 eV. Its differences between related molecules are 8% off, and 20 of the 21 that are clearly not zero have the right sign. The other methods' mean errors are PBE0-D3(BJ) 0.8% on 16, r²SCAN-D4 2.1% on 16, B2GP-PLYP-D3(BJ) 4.0% on 16, CCSD(T) 1.0% on 14.", "Vertical affinities and the other thresholds have no check of their own."], "check_of_the_search": "120 of these molecules, of up to 25 atoms, were drawn at random and calculated again from other starts, with twice the search. Of 63 main-group ones, 59 kept their ionisation energies and adiabatic affinity within 0.05 eV (about 0.5% of an ionisation energy), and in 1 a value changed by over 0.2 eV or only one search found the ion. Of 57 with a transition metal, 54 kept their ionisation energies and adiabatic affinity within 0.05 eV (about 0.5% of an ionisation energy), and in none a value changed by over 0.2 eV or only one search found the ion.", "check_in_a_second_code": "Psi4 1.11 repeated ωB97M-V's single points for 56 small molecules drawn at random, from its own first guess and with no search for the electronic state. Of 99 adiabatic ionisation energies and affinities, 88 agree within 0.02 eV (about 0.2% of an ionisation energy, or 1% of an affinity), and 9 differ by over 0.1 eV. In 8 of those Psi4's total energies are the higher, as they would be if it stopped in a higher state. The median difference is 0.3 meV. ", "ionisation": {"vertical_ionisation_energy": {"eV": {"ωB97M-V": 8.45, "PBE0-D3(BJ)": 8.29, "r²SCAN-D4": 8.19, "B2GP-PLYP-D3(BJ)": 8.43, "CCSD(T)": 8.52}, "agreement": "They agree on its sign, and span 0.33 eV (4% of ωB97M-V's).", "of_which_eV": {"spin–orbit": 0.0}}, "adiabatic_ionisation_energy": {"eV": {"ωB97M-V": 7.72, "PBE0-D3(BJ)": 7.56, "r²SCAN-D4": 7.46, "B2GP-PLYP-D3(BJ)": 7.7, "CCSD(T)": 7.82}, "agreement": "They agree on its sign, and span 0.36 eV (5% of ωB97M-V's).", "of_which_eV": {"zero-point": -0.05, "spin–orbit": 0.0}}, "the_ion's_relaxation_from_the_neutral's_structure_in_ωB97M-V_eV": -0.68, "the_orbital_that_is_emptied_in_ωB97M-V": {"percent_on": {"N 2p": 67, "H 1s": 23, "C 2p": 4, "N 2s": 4}, "rms_radius_Å": 1.5, "without_that_electron_it_is_a": "doublet"}}, "attachment": {"notes": ["At the neutral's structure, NMe3⁻ isn't bound in these calculations, so no vertical affinity is given.", "No form of NMe3⁻ was found that holds its electron and lies less than 1 eV above NMe3, in ωB97X-D3(BJ) and without zero-point energy."]}, "breaking": {"a_threshold_is": "The least energy that an electron has to bring, for two parts at rest in their lowest forms. An ion can appear later than that, since no barrier or rate of breaking is calculated, and attachment happens only at the molecule's resonances, which aren't calculated either. A negative threshold means that the step gives out energy. To break a bond into neutrals or an ion pair, an electron usually has to excite the molecule first, which can take several eV more than the energy given. Only the breaks that are listed were calculated, and another, such as one within a ligand or the loss of H2 or HX, may need less.", "breaks": [{"parts": [{"species": "NMe2", "name": "dimethylaminyl radical", "spins": {"NMe2": "doublet", "NMe2⁺": "singlet", "NMe2⁻": "singlet"}, "in_ωB97M-V_eV": {"adiabatic ionisation energy, to NMe2⁺ (rearranged)": 5.76, "adiabatic electron affinity": 0.47}, "notes": ["NMe2⁺ has 1 stretched or broken C–H bond (1.97 Å) and 1 new N–H contact at a bonding distance (1.02 Å).", "In the search's def2-SVP, the lowest form with the neutral's bonds is a triplet 3.2 eV higher, which may not be a minimum."]}, {"species": "CH3", "name": "methyl radical", "spins": {"CH3": "doublet", "CH3⁺": "singlet", "CH3⁻": "singlet"}, "in_ωB97M-V_eV": {"adiabatic ionisation energy": 9.74, "adiabatic electron affinity": 0.05}}], "thresholds": [{"bond dissociation energy at 0 K": "NMe3 → NMe2 + CH3", "eV": {"ωB97M-V": 3.28, "PBE0-D3(BJ)": 3.16, "r²SCAN-D4": 2.89, "B2GP-PLYP-D3(BJ)": 3.2, "CCSD(T)": 3.3}, "agreement": "They agree on its sign, and span 0.41 eV (12% of ωB97M-V's).", "of_which_eV": {"zero-point": -0.36, "spin–orbit": 0.0}}, {"dissociative ionisation": "e⁻ + NMe3 → NMe2⁺ (rearranged) + CH3 + 2 e⁻", "eV": {"ωB97M-V": 9.04, "PBE0-D3(BJ)": 9.05, "r²SCAN-D4": 8.88, "B2GP-PLYP-D3(BJ)": 8.93, "CCSD(T)": 9.03}, "agreement": "They agree on its sign, and span 0.17 eV (2% of ωB97M-V's).", "of_which_eV": {"zero-point": -0.21, "spin–orbit": 0.0}, "dissociation_energy_of_NMe3⁺_into_these_in_ωB97M-V_eV": 1.32}, {"dissociative ionisation": "e⁻ + NMe3 → NMe2 + CH3⁺ + 2 e⁻", "eV": {"ωB97M-V": 13.02, "PBE0-D3(BJ)": 13.15, "r²SCAN-D4": 13.05, "B2GP-PLYP-D3(BJ)": 12.98, "CCSD(T)": 13.11}, "agreement": "They agree on its sign, and span 0.17 eV (1% of ωB97M-V's).", "of_which_eV": {"zero-point": -0.32, "spin–orbit": 0.0}, "dissociation_energy_of_NMe3⁺_into_these_in_ωB97M-V_eV": 5.29}, {"dissociative attachment": "e⁻ + NMe3 → NMe2⁻ + CH3", "eV": {"ωB97M-V": 2.82, "PBE0-D3(BJ)": 2.76, "r²SCAN-D4": 2.49, "B2GP-PLYP-D3(BJ)": 2.74, "CCSD(T)": 2.79}, "agreement": "They agree on its sign, and span 0.33 eV (12% of ωB97M-V's).", "of_which_eV": {"zero-point": -0.44, "spin–orbit": 0.0}}, {"dissociative attachment": "e⁻ + NMe3 → NMe2 + CH3⁻", "eV": {"ωB97M-V": 3.23, "PBE0-D3(BJ)": 3.24, "r²SCAN-D4": 3.02, "B2GP-PLYP-D3(BJ)": 3.25, "CCSD(T)": 3.25}, "agreement": "They agree on its sign, and span 0.23 eV (7% of ωB97M-V's).", "of_which_eV": {"zero-point": -0.39, "spin–orbit": 0.0}}, {"ion pair": "e⁻ + NMe3 → NMe2⁺ (rearranged) + CH3⁻ + e⁻", "eV": {"ωB97M-V": 8.99, "PBE0-D3(BJ)": 9.12, "r²SCAN-D4": 9.01, "B2GP-PLYP-D3(BJ)": 8.98, "CCSD(T)": 8.98}, "agreement": "They agree on its sign, and span 0.14 eV (2% of ωB97M-V's).", "of_which_eV": {"zero-point": -0.24, "spin–orbit": 0.0}}]}, {"parts": [{"species": "CH2NMe2", "name": "dimethylaminomethyl radical", "spins": {"CH2NMe2": "doublet", "CH2NMe2⁺": "singlet", "CH2NMe2⁻": "singlet"}, "in_ωB97M-V_eV": {"adiabatic ionisation energy": 5.52, "adiabatic electron affinity": -0.33}}, {"species": "H", "name": "hydrogen atom", "spins": {"H": "doublet", "H⁺": "singlet", "H⁻": "singlet"}, "in_ωB97M-V_eV": {"adiabatic ionisation energy": 13.45, "adiabatic electron affinity": 0.76}}], "thresholds": [{"bond dissociation energy at 0 K": "NMe3 → CH2NMe2 + H", "eV": {"ωB97M-V": 3.86, "PBE0-D3(BJ)": 3.72, "r²SCAN-D4": 3.69, "B2GP-PLYP-D3(BJ)": 3.79, "CCSD(T)": 3.92}, "agreement": "They agree on its sign, and span 0.23 eV (6% of ωB97M-V's).", "of_which_eV": {"zero-point": -0.37, "spin–orbit": 0.0}}, {"dissociative ionisation": "e⁻ + NMe3 → CH2NMe2⁺ + H + 2 e⁻", "eV": {"ωB97M-V": 9.38, "PBE0-D3(BJ)": 9.35, "r²SCAN-D4": 9.37, "B2GP-PLYP-D3(BJ)": 9.27, "CCSD(T)": 9.38}, "agreement": "They agree on its sign, and span 0.11 eV (1% of ωB97M-V's).", "of_which_eV": {"zero-point": -0.26, "spin–orbit": 0.0}, "dissociation_energy_of_NMe3⁺_into_these_in_ωB97M-V_eV": 1.65}, {"dissociative ionisation": "e⁻ + NMe3 → CH2NMe2 + H⁺ + 2 e⁻", "eV": {"ωB97M-V": 17.31, "PBE0-D3(BJ)": 17.36, "r²SCAN-D4": 17.3, "B2GP-PLYP-D3(BJ)": 17.37, "CCSD(T)": 17.52}, "agreement": "They agree on its sign, and span 0.22 eV (1% of ωB97M-V's).", "of_which_eV": {"zero-point": -0.37, "spin–orbit": 0.0}, "dissociation_energy_of_NMe3⁺_into_these_in_ωB97M-V_eV": 9.59}, {"dissociative attachment": "e⁻ + NMe3 → CH2NMe2⁻ + H", "eV": {"ωB97M-V": 4.19, "PBE0-D3(BJ)": 4.18, "r²SCAN-D4": 4.1, "B2GP-PLYP-D3(BJ)": 4.17, "CCSD(T)": 4.13}, "agreement": "They agree on its sign, and span 0.09 eV (2% of ωB97M-V's).", "of_which_eV": {"zero-point": -0.44, "spin–orbit": 0.0}}, {"dissociative attachment": "e⁻ + NMe3 → CH2NMe2 + H⁻", "eV": {"ωB97M-V": 3.1, "PBE0-D3(BJ)": 3.14, "r²SCAN-D4": 3.02, "B2GP-PLYP-D3(BJ)": 3.29, "CCSD(T)": 3.2}, "agreement": "They agree on its sign, and span 0.27 eV (9% of ωB97M-V's).", "of_which_eV": {"zero-point": -0.37, "spin–orbit": 0.0}}, {"ion pair": "e⁻ + NMe3 → CH2NMe2⁺ + H⁻ + e⁻", "eV": {"ωB97M-V": 8.61, "PBE0-D3(BJ)": 8.76, "r²SCAN-D4": 8.69, "B2GP-PLYP-D3(BJ)": 8.76, "CCSD(T)": 8.66}, "agreement": "They agree on its sign, and span 0.15 eV (2% of ωB97M-V's).", "of_which_eV": {"zero-point": -0.26, "spin–orbit": 0.0}}]}], "notes": ["In ωB97M-V the lowest dissociative ionisation here is e⁻ + NMe3 → NMe2⁺ (rearranged) + CH3 + 2 e⁻, at 9.04 eV. It's the lowest in the other methods too.", "Of the thresholds given, the lowest whose ion keeps its own bonds is e⁻ + NMe3 → CH2NMe2⁺ + H + 2 e⁻, at 9.38 eV.", "In ωB97M-V the lowest dissociative attachment here is e⁻ + NMe3 → NMe2⁻ + CH3, at 2.82 eV. It's the lowest in the other methods too."]}, "structures": [{"species": "NMe3", "spin": "singlet", "in_ωB97X-D3(BJ)": {"parts": [{"part": "CH3", "count": 3, "distances_Å": {"C–H": [1.101, 1.101, 1.113]}, "Hirshfeld_charge_e": 0.06}, {"part": "N", "count": 1, "distances_Å": {"C–N": [1.452, 1.452, 1.452]}, "Hirshfeld_charge_e": -0.17}], "zero_point_energy_eV": 3.295, "atoms_Å": "C 0.000 0.000 0.000; N 0.303 -1.361 0.404; C -0.269 -2.326 -0.517; C 1.733 -1.561 0.560; H -1.091 0.141 -0.057; H 0.397 0.709 0.743; H 0.434 0.261 -0.992; H -0.072 -3.349 -0.159; H 0.146 -2.236 -1.547; H -1.360 -2.189 -0.576; H 2.131 -0.853 1.304; H 2.293 -1.414 -0.391; H 1.932 -2.582 0.920"}}, {"species": "NMe3⁺", "spin": "doublet", "⟨S²⟩_in_ωB97M-V": 0.75, "starts_relaxed": {"by the learned potential": 28, "by DFT": 2}, "in_ωB97X-D3(BJ)": {"parts": [{"part": "CH3", "count": 3, "distances_Å": {"C–H": [1.096, 1.104, 1.104]}, "Hirshfeld_charge_e": 0.3, "Hirshfeld_spin": 0.12}, {"part": "N", "count": 1, "distances_Å": {"C–N": [1.444, 1.445, 1.445]}, "Hirshfeld_charge_e": 0.1, "Hirshfeld_spin": 0.65}], "zero_point_energy_eV": 3.249, "atoms_Å": "C 0.000 0.000 0.000; N 0.486 -1.359 0.069; C -0.312 -2.439 -0.464; C 1.771 -1.637 0.666; H -0.961 0.061 0.540; H 0.729 0.692 0.437; H -0.192 0.256 -1.057; H -0.478 -3.186 0.331; H 0.255 -2.931 -1.274; H -1.268 -2.060 -0.843; H 1.757 -1.289 1.714; H 2.545 -1.060 0.130; H 1.992 -2.710 0.623"}}], "run_times": ["ωB97X-D3(BJ) relaxations of a neutral species, with its vibrations, and its single points in four functionals and with spin–orbit coupling, and its ions at that structure, its Hartree–Fock orbitals and its dipole in small fields, in PySCF, 5 runs (1 to 13 atoms): 6 to 545 s each on 4 vCPUs (AMD EPYC).", "CCSD(T) in a quadruple-zeta basis, in PySCF, 5 runs (12 to 13 atoms): 62 to 294 s each on 8 vCPUs (AMD EPYC, Intel Xeon).", "search over the ions' shapes, conformers and spins, with the learned potential OrbMol-v2, 4 runs (4 to 13 atoms): 24 to 78 s each on 4 vCPUs (AMD EPYC).", "ωB97X-D3(BJ) relaxations of a cation, with its vibrations, and its single points in four functionals and with spin–orbit coupling, in PySCF, 5 runs (1 to 13 atoms): 4 to 278 s each on 4 vCPUs (AMD EPYC, Intel Xeon).", "ωB97X-D3(BJ) relaxations of an anion, in PySCF (13 atoms): 129 s on 4 vCPUs (AMD EPYC).", "CCSD(T) in a quadruple-zeta basis, in PySCF, 9 runs (1 to 9 atoms): 4 to 250 s each on 4 vCPUs (AMD EPYC, Intel Xeon).", "ωB97X-D3(BJ) relaxations of an anion, with its vibrations, and its single points in four functionals and with spin–orbit coupling, in PySCF, 4 runs (1 to 12 atoms): 4 to 475 s each on 4 vCPUs (AMD EPYC).", "search over shapes, conformers and spins, with the learned potential OrbMol-v2 (12 atoms): 23 s on 4 vCPUs (AMD EPYC)."]}